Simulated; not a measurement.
{"formula": "Ti3Co2Sn3", "space_group": "P-62m", "property": "electric field gradients and quadrupole couplings", "method": {"name": "r²SCAN", "program": "dft", "known_error": "In our tests on 74 crystals, none a known magnet or with a U, 83 quadrupole couplings lay typically 10% from the measured ones, but small ones can be far off, and in four salts with nearly degenerate d orbitals Fe's Mössbauer splittings were mostly 1.6 to 3 times too large."}, "notes": ["The gradients are for atoms at rest. Vzz is the tensor's principal value of largest size. A coupling is the size of eQVzz/h, for the isotope's tabulated quadrupole moment Q (Stone, IAEA, INDC(NDS)-0833, 2021).", "Spin–orbit coupling is left out, which can move the gradients at and beside Sn. In our tests it moved some heavy elements' by next to nothing, and Bi's in Bi₂Se₃ by over half.", "The gradients are those of the magnetic state, whose order, uneven filling of the orbitals or slight distortion can give a site a gradient or an asymmetry that the structure's symmetry forbids. Where it makes a site's atoms differ, the largest is given. An NQR line leaves out the hyperfine field of that order, which would split it.", "The remaining notes are on the crystal's structure and ground state.", "r²SCAN puts the magnetic metals Cr, Fe and Co too low in energy beside many of their compounds, so one that has been made can seem unstable, most of all where that element is among its competing phases.", "r²SCAN can give a metal moments that are too large, or that the real one lacks, and can choose the wrong order."], "caution": "Some of these results are doubtful; see the notes after them.", "values": {"sites": {"Ti": {"Vzz_1e21_V_per_m2": 4.0, "asymmetry": 0.2, "isotope": "49Ti", "quadrupole_coupling_size_MHz": 23.9, "highest_NQR_line_MHz": 5.1}, "Co": {"Vzz_1e21_V_per_m2": 1.88, "asymmetry": 0.0, "Vzz_axis": "along c", "isotope": "59Co", "quadrupole_coupling_size_MHz": 19.1, "highest_NQR_line_MHz": 4.09}, "Sn": {"Vzz_1e21_V_per_m2": -11.9, "asymmetry": 0.56}}}, "structure": {"cell": {"a": 7.103, "c": 3.101}, "sites": [["Ti", "3f", 0.3953, 0, 0], ["Co", "2d", "1/3", "2/3", 0.5], ["Sn", "3g", 0.7397, 0, 0.5]], "relaxed_in": "r²SCAN", "starting_structure": "a calculated one from the Alexandria database"}, "ground_state": {"method": "r²SCAN", "program": "dft", "energy_above_hull_meV_per_atom": 98, "magnetic_order": "antiferromagnetic"}, "notes_on_the_results": {"notes": ["By Löwdin's projections, Co's d orbitals hold 7.86 electrons, and dxy + dx²−y² − (dxz + dyz)/2 − dz² is +0.09, with z along the axis of Vzz. These counts move charge from anions to cations, so they compare only between sites with like neighbours, and to about 0.03 electron. A positive imbalance makes Vzz more positive, but uneven p orbitals, which aren't counted, often outweigh it.", "At Ti and Sn, a coarser mesh of k-points may change the gradient by up to a quarter, or by 0.04 × 10²¹ V/m² where it is small."]}, "run_times": {"this_property": ["r²SCAN single point with electric field gradients, 2 runs (8 atoms, spin-polarised): 53 s (1,620 k-points) and 81 s (3,744 k-points) on 16 vCPUs (AMD EPYC).", "r²SCAN single point (8 atoms, 784 k-points, spin-polarised): 20 s on 16 vCPUs (AMD EPYC).", "Together these used 41 vCPU-minutes."]}}